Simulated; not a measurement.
{"formula": "KAl(SeO4)2", "space_group": "P-3", "property": "elastic stiffness", "method": {"name": "r²SCAN, from the stresses under strains of about 1% with the atoms relaxed, at 0 K", "program": "dft", "known_error": "In our tests of r²SCAN on semiconductors and insulators without moments, the bulk modulus was typically 6% from the measured one (167 crystals), and the shear modulus 4%, mostly too high (57)."}, "notes": ["The constants are the independent ones, in Voigt's notation, with x along a and y in the plane of a and b.", "The first three moduli are a polycrystal's, as Hill's means of Reuss's and Voigt's bounds, and they give the sound speeds and the Debye temperature. The hydrostatic bulk modulus is a single crystal's, in the limit of zero pressure. The minimum conductivity is Cahill's estimate of what vibrations alone would carry in the same solid fully disordered, at high temperature, and isn't the crystal's.", "An elastically stable crystal can still have unstable vibrations.", "The remaining notes are on the crystal's structure and ground state.", "The gap in r²SCAN is typically 20 to 30% too narrow, by our tests."], "caution": "Some of these results are doubtful; see the notes after them.", "structure": {"cell": {"a": 4.891, "c": 8.192}, "sites": [["K", "1a", 0, 0, 0], ["Al", "1b", 0, 0, 0.5], ["Se", "2d", "1/3", "2/3", 0.2973], ["O", "2d", "1/3", "2/3", 0.1002], ["O", "6g", 0.0381, 0.3271, 0.3621]], "relaxed_in": "r²SCAN", "starting_structure": "a calculated one, made by putting other elements into a structure from the Materials Project or the Crystallography Open Database and relaxing it with the learned potential PET-OMat"}, "values": {"bulk_modulus_GPa": 27.9, "shear_modulus_GPa": 25.9, "young_modulus_GPa": 59.4, "poisson_ratio": 0.15, "elastically_stable": true, "elastic_constants_GPa": {"C11": 97.2, "C12": 8.9, "C13": 15.1, "C33": 24.8, "C44": 22.4, "C14": 1.5, "C15": 1.5}, "density_g_per_cm3": 3.44, "hydrostatic_bulk_modulus_GPa": 22.9, "bulk_modulus_bounds_GPa": [22.9, 33.0], "shear_modulus_bounds_GPa": [22.0, 29.8], "universal_anisotropy_index": 2.2, "bulk_over_shear_modulus": 1.08, "young_moduli_along_x_y_z_GPa": [87.8, 87.8, 20.5], "linear_compressibilities_along_x_y_z_per_TPa": [4.46, 4.46, 34.9], "longitudinal_sound_speed_km_per_s": 4.26, "transverse_sound_speed_km_per_s": 2.74, "mean_sound_speed_km_per_s": 3.01, "debye_temperature_K": 371, "minimum_lattice_thermal_conductivity_W_per_m_K": 0.93}, "ground_state": {"method": "r²SCAN", "program": "dft", "energy_above_hull_meV_per_atom": 0, "magnetic_order": "none"}, "notes_on_the_results": {"notes": ["The crystal is so anisotropic that its polycrystal's bulk modulus, and what follows from that, is only a rough guide."]}, "run_times": {"this_property": ["r²SCAN relaxation in a fixed cell for the elastic constants, 5 runs (12 atoms, 150 k-points): from 4 s (2 steps) to 12 s (5 steps) on 16 vCPUs (AMD EPYC), summing to 45 s."]}}